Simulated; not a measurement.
{"formula": "Ti6CON", "space_group": "P4_2nm", "property": "Bader charges", "method": {"name": "r²SCAN, with Bader's analysis of the density", "program": "our DFT code", "known_error": "In our tests on over 100 crystals, our DFT code's and VASP's mean charges of an element differed by 0.01 e in the median, and by about 0.3 e at most, in perchlorates, where our DFT code's match a calculation with all the electrons."}, "notes": ["Sites are numbered by element in the order of the structure's list, and are given only where an element's atoms differ by 0.05 e or more.", "A Bader charge is not an oxidation state: in a salt it's usually smaller, and in an alloy it also counts how the atoms share the space.", "Our own script averages the atoms' charges, and gives any maximum of the density on a bond between two like atoms of a non-metal or metalloid to those atoms.", "Electrons between the atoms, as in an electride, count as an atom's unless the density has a maximum there."], "structure": {"cell": {"a": 4.961, "c": 9.137}, "sites": [["Ti", "4c", 0.2014, 0.2014, 0], ["Ti", "4c", 0.2051, 0.2051, 0.3296], ["Ti", "4c", 0.2053, 0.2053, 0.6613], ["C", "2a", 0, 0, 0.8294], ["O", "2a", 0, 0, 0.496], ["N", "2a", 0, 0, 0.1655]], "relaxed_in": "r²SCAN", "starting_structure": "a calculated one from the Alexandria database"}, "values": {"mean_charges_e": {"Ti": 1.0, "C": -2.44, "O": -1.53, "N": -2.04}, "charges_of_unlike_sites_e": {"Ti1": 0.92, "Ti2": 1.09, "Ti3": 1.0}, "mean_basin_volumes_Å3": {"Ti": 12.7, "C": 14.6, "O": 10.0, "N": 11.9}}, "ground_state": {"method": "r²SCAN", "program": "our DFT code", "energy_above_hull_meV_per_atom": 8, "magnetic_order": "none"}, "run_times": {"this_property": ["Our DFT code, r²SCAN single point with Bader charges (18 atoms, 384 k-points): 92 s on 4 vCPUs (Intel Xeon)."]}}